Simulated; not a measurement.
{"formula": "K2TlSbI6", "space_group": "R3", "property": "electric field gradients and quadrupole couplings", "method": {"name": "r²SCAN+rVV10", "program": "dft", "known_error": "In our tests on 74 crystals, 83 quadrupole couplings of various elements lay typically 10% from the measured ones, and within 25% four times in five, though small ones can be far off."}, "notes": ["The gradients are for atoms at rest. Vzz is the tensor's principal value of largest size. A coupling is the size of eQVzz/h, for the isotope's tabulated quadrupole moment Q (Stone, IAEA, INDC(NDS)-0833, 2021). A site's number counts its element's sites in the structure's order.", "Spin–orbit coupling is left out, which can move the gradients at and beside Tl, Sb and I. In our tests it moved some heavy elements' by next to nothing, and Bi's in Bi₂Se₃ by over half.", "We haven't compared a gradient at Tl with measurement, so the known error doesn't cover it.", "The remaining notes are on the crystal's structure and ground state.", "Without spin–orbit coupling, the gap in r²SCAN+rVV10 of a halide of Tl or Pb is typically about 10% too narrow.", "With spin–orbit coupling a gap in r²SCAN+rVV10 is usually too narrow, so it needn't be nearer the real one than the gap without."], "values": {"sites": {"K1": {"Vzz_1e21_V_per_m2": 0.8, "asymmetry": 0.0, "isotope": "39K", "quadrupole_coupling_size_MHz": 1.16, "highest_NQR_line_MHz": 0.582}, "K2": {"Vzz_1e21_V_per_m2": 0.59, "asymmetry": 0.0, "isotope": "39K", "quadrupole_coupling_size_MHz": 0.858, "highest_NQR_line_MHz": 0.429}, "Tl": {"Vzz_1e21_V_per_m2": 2.52, "asymmetry": 0.0}, "Sb": {"Vzz_1e21_V_per_m2": 0.112, "asymmetry": 0.0, "isotope": "121Sb", "quadrupole_coupling_size_MHz": 1.47, "highest_NQR_line_MHz": 0.441}, "I1": {"Vzz_1e21_V_per_m2": 41.1, "asymmetry": 0.14, "Vzz_axis": "towards a neighbouring Sb", "isotope": "127I", "quadrupole_coupling_size_MHz": 684, "highest_NQR_line_MHz": 204}, "I2": {"Vzz_1e21_V_per_m2": 41.1, "asymmetry": 0.1, "Vzz_axis": "towards a neighbouring Sb", "isotope": "127I", "quadrupole_coupling_size_MHz": 683, "highest_NQR_line_MHz": 205}}}, "structure": {"cell": {"a": 8.56, "c": 21.4}, "sites": [["K", "3a", 0, 0, 0], ["K", "3a", 0, 0, 0.4851], ["Tl", "3a", 0, 0, 0.2019], ["Sb", "3a", 0, 0, 0.6945], ["I", "9b", 0.0179, 0.4006, 0.4404], ["I", "9b", 0.0644, 0.6941, 0.2767]], "relaxed_in": "r²SCAN+rVV10", "starting_structure": "a calculated one from the Alexandria database"}, "ground_state": {"method": "r²SCAN+rVV10", "program": "dft", "energy_above_hull_meV_per_atom": 45, "magnetic_order": "none"}, "notes_on_the_results": {"notes": ["By Löwdin's projections, I1's p orbital along the axis of Vzz holds 1.58 electrons, and the two across it 1.92 each on average; I2's p orbital along the axis of Vzz holds 1.57 electrons, and the two across it 1.91 each on average. These counts move charge from anions to cations, so they compare only between sites with like neighbours, and to about 0.03 electron. In our tests such counts followed large changes of a gradient, but not always those of about 10%."]}, "run_times": {"this_property": ["r²SCAN+rVV10 single point with electric field gradients (10 atoms, 98 k-points): 46 s on 4 vCPUs (Intel Xeon).", "r²SCAN+rVV10 single point (10 atoms, 98 k-points): 61 s on 4 vCPUs (Intel Xeon).", "Together these used 7.1 vCPU-minutes."]}}